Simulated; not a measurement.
{"formula": "SrLaSe2F", "space_group": "P4/nmm", "property": "band gap", "method": {"name": "HSE06, without phonons or spin–orbit coupling, but for the values that name the coupling", "program": "dft", "known_error": "In our tests on 27 semiconductors to which it gave under 1 eV, HSE06 missed the measured gap by 0.2 eV on average."}, "notes": ["The change that spin–orbit coupling makes to the gap is from HSE06 made self-consistent with it.", "In our tests on 16 gaps under 4 eV, HSE06 with the coupling was 0.2 eV narrower than measured on average, and it can be 1 eV narrower in an ionic crystal."], "values": {"band_gap_eV": 0.75, "gap_type": "direct", "valence_top_at": "Z", "conduction_bottom_at": "Z", "least_direct_gap_eV": 0.75, "band_gap_with_spin_orbit_eV": 0.62, "least_direct_gap_with_spin_orbit_eV": 0.62}, "structure": {"origin_choice": 2, "cell": {"a": 4.239, "c": 14.615}, "sites": [["Sr", "2c", 0.25, 0.25, 0.0904], ["La", "2c", 0.25, 0.25, 0.6293], ["Se", "2c", 0.25, 0.25, 0.4068], ["Se", "2c", 0.25, 0.25, 0.8158], ["F", "2a", 0.75, 0.25, 0]], "relaxed_in": "r²SCAN+rVV10", "starting_structure": "a calculated one from the Alexandria database"}, "ground_state": {"method": "r²SCAN+rVV10", "program": "dft", "energy_above_hull_meV_per_atom": 133, "band_gap_eV": 0.4, "magnetic_order": "none"}, "notes_on_the_results": {"notes": ["The conduction bands are as low at Γ, to within 0.01 eV."]}, "run_times": {"this_property": ["HSE06 single point with band energies, 3 runs (10 atoms): from 24 s (36 k-points, bands at 2 k-points) to 34 s (98 k-points, bands at 2 k-points) on 16 vCPUs (AMD EPYC), summing to 87 s.", "r²SCAN+SOC single point with band energies (10 atoms, 50 k-points, with a search for the band edges over many further k-points): 12 s on 16 vCPUs (AMD EPYC).", "HSE06+SOC single point with band energies (10 atoms, 36 k-points, bands at 1 k-point): 62 s on 32 vCPUs (AMD EPYC).", "r²SCAN single point, 2 runs (10 atoms): 9 s (32 k-points) and 16 s (243 k-points) on 4 vCPUs (AMD EPYC).", "r²SCAN single point with band energies (10 atoms, 128 k-points, bands at 79 k-points): 10 s on 16 vCPUs (AMD EPYC).", "r²SCAN single point with band energies (10 atoms, 128 k-points, bands at 13 k-points): 17 s on 4 vCPUs (AMD EPYC).", "Together these used 65 vCPU-minutes."]}}